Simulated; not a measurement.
{"formula": "Na2AgSbI6", "space_group": "R3", "property": "electric field gradients and quadrupole couplings", "method": {"name": "r²SCAN+rVV10", "program": "dft", "known_error": "In our tests on 74 crystals, 83 quadrupole couplings of various elements lay typically 10% from the measured ones, and within 25% four times in five, though small ones can be far off."}, "notes": ["The gradients are for atoms at rest. Vzz is the tensor's principal value of largest size. A coupling is the size of eQVzz/h, for the isotope's tabulated quadrupole moment Q (Stone, IAEA, INDC(NDS)-0833, 2021). A site's number counts its element's sites in the structure's order.", "Spin–orbit coupling is left out, which can move the gradients at and beside Sb and I. In our tests it moved some heavy elements' by next to nothing, and Bi's in Bi₂Se₃ by over half.", "The remaining notes are on the crystal's structure and ground state.", "r²SCAN+rVV10 puts Cu's and Ag's filled d levels too high, so such a compound's gap is typically 1 to 2 eV too narrow, and can close.", "With spin–orbit coupling a gap in r²SCAN+rVV10 is usually too narrow, so it needn't be nearer the real one than the gap without."], "structure": {"cell": {"a": 7.746, "c": 20.9}, "sites": [["Na", "3a", 0, 0, 0], ["Na", "3a", 0, 0, 0.4948], ["Ag", "3a", 0, 0, 0.1892], ["Sb", "3a", 0, 0, 0.6841], ["I", "9b", 0.0281, 0.6863, 0.263], ["I", "9b", 0.0355, 0.3389, 0.7655]], "relaxed_in": "r²SCAN+rVV10", "starting_structure": "a calculated one from the Alexandria database"}, "values": {"sites": {"Na1": {"Vzz_1e21_V_per_m2": 0.094, "asymmetry": 0.0, "isotope": "23Na", "quadrupole_coupling_size_MHz": 0.237, "highest_NQR_line_MHz": 0.119}, "Na2": {"Vzz_1e21_V_per_m2": 0.171, "asymmetry": 0.0, "isotope": "23Na", "quadrupole_coupling_size_MHz": 0.431, "highest_NQR_line_MHz": 0.215}, "Ag": {"Vzz_1e21_V_per_m2": -0.145, "asymmetry": 0.0}, "Sb": {"Vzz_1e21_V_per_m2": 0.42, "asymmetry": 0.0, "isotope": "121Sb", "quadrupole_coupling_size_MHz": 5.53, "highest_NQR_line_MHz": 1.66}, "I1": {"Vzz_1e21_V_per_m2": 40.2, "asymmetry": 0.35, "Vzz_axis": "towards a neighbouring Sb", "isotope": "127I", "quadrupole_coupling_size_MHz": 669, "highest_NQR_line_MHz": 196}, "I2": {"Vzz_1e21_V_per_m2": 42.4, "asymmetry": 0.29, "Vzz_axis": "towards a neighbouring Sb", "isotope": "127I", "quadrupole_coupling_size_MHz": 705, "highest_NQR_line_MHz": 208}}}, "ground_state": {"method": "r²SCAN+rVV10", "program": "dft", "energy_above_hull_meV_per_atom": 32, "magnetic_order": "none"}, "notes_on_the_results": {"notes": ["By Löwdin's projections, I1's p orbital along the axis of Vzz holds 1.61 electrons, and the two across it 1.91 each on average; I2's p orbital along the axis of Vzz holds 1.60 electrons, and the two across it 1.91 each on average. These counts move charge from anions to cations, so they compare only between sites with like neighbours, and to about 0.03 electron. In our tests such counts followed large changes of a gradient, but not always those of about 10%."]}, "run_times": {"this_property": ["r²SCAN+rVV10 single point with electric field gradients (10 atoms, 5×5×5 k-mesh): 20 s on 4 vCPUs (AMD EPYC).", "r²SCAN+rVV10 single point (10 atoms, 5×5×5 k-mesh): 27 s on 4 vCPUs (AMD EPYC).", "Together these used 3.1 vCPU-minutes."]}}